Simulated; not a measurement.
{"formula": "NbF5", "space_group": "Pnma", "property": "orbital make-up of the electronic states", "method": {"name": "r²SCAN+rVV10, with Löwdin's projections of the states", "program": "our DFT code", "known_error": "In our tests on 61 crystals, our DFT code and VASP agreed within 0.05 eV on a centre and 1 point on a share nine times in ten, but another choice of orbitals often changes a share by 10 to 60% of itself, and typically moves a centre by 0.1 eV, or by 0.3 for an early metal's d and 0.7 for a metal's p."}, "notes": ["Our DFT code projects the states on free atoms' orbitals, made orthogonal by Löwdin's method, and our own script averages over energy, so counts and shares are approximate.", "A shell's centre is the mean energy of the middle 80% of its filled states, over all its element's atoms, and its marks are the means around their 10% and 90% points. Its count includes its share of the bonds, so a formally empty shell has one too.", "What a shell has below the lowest energy that is counted, as in the 2s bands of N, O and F, is left out, so its count can be short.", "Energies are from the valence-band top, and states are counted down to −12 eV. A shell may have gaps between its marks, so its centre is a mean and needn't be a level. Weight in a distant band can pull a mark far out, and the centre too.", "The shares of the highest filled and the lowest empty state are means over any states that are degenerate with them. Those within 0.3 eV can differ, since a flatter band nearby can outweigh that state.", "The rest of the states lies in shells that aren't named, such as most elements' outer s, or in no orbital, as between the atoms. Most metals' empty p shells aren't projected on, so their neighbours' counts and shares take in part of that weight.", "The remaining notes are on the crystal's structure and ground state.", "The gap of a halide in r²SCAN+rVV10 is typically 25 to 35% too narrow, by our tests."], "structure": {"cell": {"a": 13.344, "b": 5.642, "c": 4.813}, "sites": [["Nb", "4c", 0.0946, 0.25, 0.1783], ["F", "4a", 0, 0, 0], ["F", "4c", 0.1461, 0.25, 0.8189], ["F", "4c", 0.4927, 0.25, 0.0578], ["F", "8d", 0.1718, 0.0064, 0.3082]], "relaxed_in": "r²SCAN+rVV10", "starting_structure": "a guess, made by putting other elements into another crystal's structure, and relaxing or resizing it with learned potentials"}, "values": {"filled_shells": {"Nb 4d": {"electrons_per_atom": 2.2, "centre_eV": -2.88, "lower_mark_eV": -4.1, "upper_mark_eV": -2.0}, "F 2p": {"electrons_per_atom": 5.4, "centre_eV": -1.45, "lower_mark_eV": -3.3, "upper_mark_eV": -0.3}}, "shares_within_0.3_eV_of_the_valence_band_top_percent": {"F 2p": 99, "Nb 4d": 1}, "shares_within_0.3_eV_of_the_conduction_band_bottom_percent": {"Nb 4d": 76, "F 2p": 20, "the rest": 4}, "shares_of_the_highest_filled_state_percent": {"F 2p": 99, "Nb 4d": 1}, "shares_of_the_lowest_empty_state_percent": {"Nb 4d": 77, "F 2p": 19, "the rest": 4}}, "ground_state": {"method": "r²SCAN+rVV10", "program": "our DFT code", "energy_above_hull_meV_per_atom": 14, "magnetic_order": "none"}, "notes_on_the_results": {"notes": ["The remaining notes are on the crystal's structure and ground state.", "The crystal's relaxation began in space group P2_12_12_1 with 24 atoms in the primitive cell, and ended within 0.03 Å of the higher symmetry of space group Pnma.", "Started from a learned potential's guess instead, DFT relaxes the crystal into another form, with space group P2_12_12_1 and 13.76 Å³ per atom, which is 3 meV per atom lower.", "The crystal lies 14 meV per atom above another structure of this formula, one from the Materials Project in space group C2/m."]}, "run_times": {"this_property": ["Our DFT code, r²SCAN+rVV10 single point with density of states (24 atoms, 75 k-points, 600-point k-mesh for the density of states): 87 s on 16 vCPUs (AMD EPYC)."]}}